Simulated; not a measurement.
{"formula": "HfTe5", "space_group": "Cmcm", "property": "Seebeck coefficient against doping and temperature", "of": {"carriers": "electrons"}, "method": {"name": "Boltzmann equation at a constant relaxation time, on r²SCAN's bands with spin–orbit coupling and without rVV10", "program": "The DFT code and BoltzTraP2 26.3.1", "known_error": "In our tests on six undoped semimetals at 300 K, it had the wrong sign in four, and missed the measured coefficients by 9 to 177 μV/K. In later tests with the DFT code on ScAs and WSi₂, whose bands overlap by over 1 eV, it had the right signs, and missed their small coefficients by up to 7 μV/K. In our tests on 18 doped crystals with gaps under 1 eV in r²SCAN, it missed 76 measured coefficients by 24 μV/K in the median, and nine in ten by under 100. Our checks add no k-points between the lines that a note describes, so a value can occasionally be off by several times what they show, above all where many bands cross near an edge, as in a supercell."}, "notes": ["Each mass is that of one parabolic band with as many electrons and the same conductivity or Seebeck coefficient. Those are of the electrons alone, and count the undoped crystal's own among them.", "While one sign of carrier conducts, the coefficient depends on how the relaxation time changes with energy, and not on its length. The second set of values has scattering in proportion to the density of states, which in doped crystals missed measurements by more, nearly always falling short, and sometimes had the wrong sign. Among undoped semimetals it had the measured sign in CoSi, NbP, NbAs, TaAs and ScAs, but on r²SCAN's bands not in Fe₂VAl.", "The highest power factor is sought among the dopings of 10¹⁷ to 10²¹ per cm³ that give the coefficient the carriers' own sign, and leave the Fermi level within 0.5 eV of the overlap.", "Doping only moves the Fermi level in the static crystal's bands, which is crude at 10²¹ per cm³. Phonon drag and polarons are left out, and whether the crystal can be so doped or so heated isn't calculated."], "caution": "Some of these results are doubtful; see the notes after them.", "values": {"net_doping_per_cm3": [1e+18, 1e+19, 1e+20, 1e+21], "seebeck_coefficient_microvolt_per_K": {"300 K": [-94, -199, -197, -60], "600 K": [-74, -101, -212, -97], "900 K": [-52, -62, -140, -118]}, "seebeck_coefficient_with_scattering_by_density_of_states_microvolt_per_K": {"300 K": [23, 15, -9, -51], "600 K": [51, 48, 11, -64], "900 K": [58, 57, 40, -58]}, "seebeck_coefficient_by_axis_microvolt_per_K": {"a": {"300 K": [-54, -156, -178, -62], "600 K": [-21, -46, -184, -96], "900 K": [0, -10, -94, -114]}, "b": {"300 K": [null, null, -208, -62], "600 K": [-213, -229, -253, -104], "900 K": [-201, -207, -234, -132]}, "c": {"300 K": [-158, -258, -215, -59], "600 K": [-142, -167, -239, -98], "900 K": [-117, -126, -187, -120]}}, "conductivity_over_relaxation_time_1e18_per_ohm_m_s": {"300 K": [2.7, 3.5, 18, 140], "600 K": [11, 11, 19, 130], "900 K": [23, 23, 27, 110]}, "conductivity_over_relaxation_time_by_axis_1e18_per_ohm_m_s": {"a": {"300 K": [5.0, 6.0, 27, 190], "600 K": [18, 18, 28, 170], "900 K": [38, 38, 41, 150]}, "b": {"300 K": [null, null, 0.51, 4.4], "600 K": [0.22, 0.24, 0.53, 3.9], "900 K": [0.44, 0.46, 0.67, 3.6]}, "c": {"300 K": [3.1, 4.4, 28, 240], "600 K": [14, 15, 29, 210], "900 K": [29, 30, 39, 190]}}, "undoped_seebeck_coefficient_microvolt_per_K": {"300 K": -77, "600 K": -71, "900 K": -50}, "undoped_seebeck_coefficient_with_scattering_by_density_of_states_microvolt_per_K": {"300 K": 23, "600 K": 52, "900 K": 59}, "undoped_seebeck_coefficient_by_axis_microvolt_per_K": {"a": {"300 K": -39, "600 K": -18, "900 K": 1}, "b": {"300 K": null, "600 K": -211, "900 K": -200}, "c": {"300 K": -139, "600 K": -139, "900 K": -116}}, "undoped_conductivity_over_relaxation_time_1e18_per_ohm_m_s": {"300 K": 2.7, "600 K": 11, "900 K": 23}, "undoped_conductivity_over_relaxation_time_by_axis_1e18_per_ohm_m_s": {"a": {"300 K": 5.0, "600 K": 18, "900 K": 38}, "b": {"300 K": null, "600 K": 0.22, "900 K": 0.44}, "c": {"300 K": 3.0, "600 K": 14, "900 K": 29}}, "undoped_carriers_of_each_sign_per_cm3": {"300 K": 5.9e+18, "600 K": 3.3e+19, "900 K": 7.8e+19}, "fermi_level_above_the_conduction_band_bottom_eV": {"300 K": [-0.02, 0.0, 0.06, 0.19], "600 K": [-0.06, -0.05, 0.01, 0.18], "900 K": [-0.09, -0.08, -0.04, 0.16]}, "conductivity_mass_in_electron_masses": {"300 K": [0.13, 0.13, 0.15, 0.2], "600 K": [0.18, 0.18, 0.18, 0.22], "900 K": [0.21, 0.21, 0.21, 0.25]}, "seebeck_mass_in_electron_masses": {"300 K": [1.3, 1.4, 2.1, 2.0], "600 K": [2.0, 2.0, 2.0, 1.7], "900 K": [1.8, 1.8, 1.8, 1.5]}, "highest_power_factor_over_relaxation_time_1e10_W_per_m_K2_s": {"300 K": 93, "600 K": 160, "900 K": 180}, "doping_at_that_power_factor_per_cm3": {"300 K": 3e+20, "600 K": 4e+20, "900 K": 6e+20}, "seebeck_coefficient_at_that_power_factor_microvolt_per_K": {"300 K": -134, "600 K": -158, "900 K": -149}, "overlap_of_these_bands_eV": 0.01}, "structure": {"cell": {"a": 3.997, "b": 14.731, "c": 13.71}, "sites": [["Hf", "4c", 0, 0.184, 0.25], ["Te", "4c", 0, 0.8335, 0.25], ["Te", "8f", 0, 0.2891, 0.0657], ["Te", "8f", 0, 0.4294, 0.6495]], "relaxed_in": "r²SCAN+rVV10", "starting_structure": "a measured one from the Crystallography Open Database"}, "ground_state": {"method": "r²SCAN+rVV10", "program": "dft", "energy_above_hull_meV_per_atom": 0, "magnetic_order": "none"}, "notes_on_the_results": {"notes": ["The undoped crystal's own electrons and holes change the coefficient by 10 μV/K or more up to 10¹⁹ per cm³ at 300 K, up to 10²⁰ at 600 K and up to 10²⁰ at 900 K, and the second set's often at heavier doping and lower temperature too. Those values hang on the overlap, and on giving electrons and holes the same relaxation time. r²SCAN can close a real gap. HSE06 gives these bands a gap of 0.06 eV.", "The bands have next to no gap or overlap, against a gap or overlap of under 0.05 eV without spin–orbit coupling. A narrow gap or an overlap can change much with the method, and these results with it.", "The sums count the calculated bands' states within 1.2 eV of the band edges, with BoltzTraP2's limit on the Fermi function's argument (fd._FD_XMAX) set to 60. For the second set, our script finds the mean squared velocity at each energy in bins of 0.005 meV, on up to eight randomly shifted k-meshes.", "BoltzTraP2 interpolated the bands from 2,765 k-points that symmetry leaves distinct, and misses further points near the edges by about 4 meV. The crystal's lattice planes lie up to 13.7 Å apart, so each k-point near a band edge was put on a line of 16 across the zone, at right angles to those planes. As a check, the sums were repeated with lines of half as many, and with a Fourier series that is smoother from one line to the next, and on a coarser mesh of the interpolated bands, each time with other random shifts. That changes the given tables of Seebeck coefficients and conductivities by 5% or less, with a coefficient's size taken as at least 86 μV/K and at most 500. Any that it changes by over 5%, or doesn't give, is null, as is an axis's coefficient wherever its conductivity is. So is any mass or power factor that rests on one, or itself changes by over 10%, or whose best doping isn't settled.", "If the real crystal has a gap, even HSE06 may leave it too narrow or closed, since the structure was relaxed without one, which can move the bonds that set it.", "The undoped values hang on the overlap, and the coefficient above all on the assumption that electrons and holes have the same relaxation time. At 300, 600 and 900 K the two sets disagree even in its sign, so the bands alone don't settle it.", "The values without an axis are for grains of all orientations side by side. It can conduct under 5% as well along b as it does at best, so the coefficient there is of little use, and a few carriers of the other sign can set it.", "The remaining notes are on the crystal's structure and ground state.", "The ground state's bands, in r²SCAN+rVV10, touch or overlap only slightly, and that functional can close a real gap."]}, "run_times": {"this_property": ["r²SCAN single point (12 atoms, 24 k-points): 14 s on 4 vCPUs (Intel Xeon).", "r²SCAN single point (12 atoms, 240 k-points): 9 s on 16 vCPUs (AMD EPYC).", "r²SCAN single point with band energies, 4 runs (12 atoms, 180 k-points): from 8 s (bands at 11 k-points) to 38 s (bands at 375 k-points) on 16 vCPUs (AMD EPYC), summing to 71 s.", "r²SCAN+SOC single point with band energies, 18 runs (12 atoms, 225 k-points): from 82 s (bands at 128 k-points) to 9.1 min (bands at 180 k-points) on 16 vCPUs, summing to 70 min.", "BoltzTraP2, band interpolation and Boltzmann transport, 4 runs (12 atoms, 10 bands): from 51 s (1,955 irreducible k-points) to 79 s (2,765 irreducible k-points) on 4 vCPUs, summing to 4.0 min.", "Together these used 19 vCPU-hours."]}}